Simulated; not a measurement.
{"formula": "EuSn2I6", "space_group": "R-3m", "property": "magnetic ground state among collinear orders", "method": {"name": "r²SCAN+rVV10", "program": "dft", "known_error": "On compounds whose moments are Eu's in our tests, it told rightly whether a magnet has a net moment or is an antiferromagnet in 40 of 65, gave a net moment to 25 of the 51 antiferromagnets, and gave moments to all 6 that have no magnetic order. Its competing phases and elements may have used any of our builds. Put on one zero, their energies agreed within 0.13 meV per atom in nine of ten, but about one magnetic run in fifty ended in another state."}, "notes": ["The moments are spins alone, and a site's is that within a sphere whose radius is about 0.4 of its atom's shortest bond.", "A label such as I3 counts that element's sites, in the structure's order.", "The values with spin–orbit coupling rest on a further run, with no atom moved and the spins started along c. All the others leave it out.", "r²SCAN can make the volume of a compound of divalent Eu 5% too small.", "r²SCAN puts europium's filled 4f states too high, so the real gap may be much wider than r²SCAN's.", "The ground state's two gaps alone don't show whether spin–orbit coupling has inverted the bands.", "With spin–orbit coupling a gap in r²SCAN+rVV10 is usually too narrow, unless the bands are inverted, so it needn't be nearer the real one than the gap without."], "caution": "Some of these results are doubtful; see the notes after them.", "values": {"magnetic_order": "ferromagnetic", "kind_of_order_is_decided_in_this_method": false, "net_moment_μB_per_formula_unit": 7.0, "magnetisation_T": 0.22, "site_moments_μB": {"Eu": 6.92, "I3": -0.04}, "with_spin_orbit": {"sizes_of_spin_moments_μB": {"Eu": 6.89}, "net_spin_moment_μB_per_formula_unit": 6.97}, "without_it_on_the_same_k_points": {"sizes_of_spin_moments_μB": {"Eu": 6.92}, "net_spin_moment_μB_per_formula_unit": 7.0}, "list_of_orders": [{"order": "parallel spins", "energy_meV_per_magnetic_atom": 0}, {"order": "spins opposed in none of the Eu–Eu pairs at 4.53 Å and all at 21.24 Å", "energy_meV_per_magnetic_atom": 0.0}, {"order": "spins opposed in 1/3 of the Eu–Eu pairs at 4.53 Å and 1/3 at 21.24 Å", "energy_meV_per_magnetic_atom": 3.6}, {"order": "spins opposed in 2/3 of the Eu–Eu pairs at 4.53 Å and 1/3 at 21.24 Å", "energy_meV_per_magnetic_atom": 6.8}]}, "structure": {"cell": {"a": 4.53, "c": 63.237}, "sites": [["Eu", "3a", 0, 0, 0], ["Sn", "6c", 0, 0, 0.445], ["I", "6c", 0, 0, 0.0827], ["I", "6c", 0, 0, 0.1927], ["I", "6c", 0, 0, 0.3037]], "relaxed_in": "r²SCAN+rVV10", "starting_structure": "a calculated one, made by putting other elements into a structure from the Materials Project or the Crystallography Open Database and relaxing it with the learned potential PET-OMat"}, "ground_state": {"method": "r²SCAN+rVV10", "program": "dft", "energy_above_hull_meV_per_atom": 6}, "notes_on_the_results": {"notes": ["By their coarse meshes of k-points, the list's energies can be several meV off.", "The magnetic order is undecided, since the lowest states are too close to rank with confidence. One of them has opposed spins and no net moment, and the values are for another.", "This is the lowest state found from five collinear starts. The list's distances and energies, per Eu, are from rougher runs with fewer k-points, on the structure relaxed from parallel spins. With the full k-points, and relaxed only where that promised a gain, the best other state lies within 0.1 meV per Eu of it. The list leaves out further states, from +6.8 up."]}}